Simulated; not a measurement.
{"fragment": "I", "formula": "I", "covered_by": "CH3*, 14 in the cell, or 10.3 a nm²", "face": "C54-TiSi₂(111)", "about": "Part of a network of reactions for the thermal atomic layer deposition of TiSi2 on itself. The slab was cut from the crystal at rev-vdW-DF2's lattice (a = 4.805, b = 8.267, c = 8.541 Å), and is 6.9 Å thick, with its lowest 42% of atoms held and Si outermost. In rev-vdW-DF2 it had the lowest surface energy of 26 endings of 9 low-index faces that aren't polar, each in its smallest cell, at chemical potentials midway between those of the film's equilibria with its two neighbouring solids. In rev-vdW-DF2's tests of this slab with Cl, CO and an adatom, a finer k-mesh than the energies' moved an energy of adsorption by up to 0.01 eV (1.1%), a wider cell (where the site was the same) by 0.006 eV (0.5%), and more held layers by 0.04 eV (3.5%), where the percentages are of those energies' mean size. The film is taken to be this form of the crystal, though it may grow in another, or be amorphous.", "method": "Plane-wave PAW DFT in our DFT code. rev-vdW-DF2 made the structures and vibrations, from starts that learned potentials proposed, and r²SCAN+rVV10, optB88-vdW and RPBE are single points on those structures. optB88-vdW is close kin to rev-vdW-DF2, so their agreement shows little. RPBE has no dispersion, so it binds large fragments too weakly, to the slab and to each other. A star marks what is adsorbed. Energies are electronic, with no zero-point energy unless they say so. PET-MAD ran with D3 dispersion. The slab is Ti24Si48, with its lowest 30 atoms held, in a cell of 1.36 nm² by 25 Å, with a dipole correction. Its k-mesh is 2×2 shifted for structures and 3×3 for energies, which are extrapolated from a Gaussian smearing of 0.2 eV. Each energy had a search for lower electronic states. rev-vdW-DF2's also tested for a magnet, and the other methods have spin only where it found one. In a bond or a structure the slab's atoms are marked (s) and the layer's (l), and z is from the slab's highest atom under the layer alone. Atoms count as bonded within 1.22 times the sum of their covalent radii plus 0.1 Å, and hollows of different stacking aren't told apart. Wavenumbers are with the slab held still, so by the reduced mass the stretch of a bond to one of its atoms is too low, by up to about half where that atom is much the lighter. The layer is held still too, so the stretch of a heavy atom's bond to one of its light atoms can be several times too low. The layer's copies are spectators, and whatever the equation names is added to them. Every structure has that same count, which stay whole on the slab but are arranged anew, and its energy is taken against the layer alone, as its own search arranged it, which needn't be the lowest way. What is added can squeeze the spectators into the rest of a small cell, which can cost more than on a wide face at this coverage. Only a metal atom that is added, bare or in a complex, may bond to spectators, and not if one of its ligands is their like. Any other bond to one counts as another species, and so as another step. Whether such a layer would form, or last at a process's temperature, isn't tested here.", "the_layer_alone_in_rev-vdW-DF2": {"copies_by_their_bonds": {"C to 1 Si": 9, "C to 1 Si and 1 Ti; H to 1 Ti": 3, "C to 1 Si and 1 Ti": 1, "C to 1 Si and 2 Ti; H to 1 Ti (×2)": 1}, "it_rebuilds_the_face": "It moves atoms of the slab by up to about 1.6 Å."}, "known_errors": ["Against 9 binding energies of H, O and small molecules on Ru, Rh and Ir, derived from measurements, the mean absolute error was 0.33 eV (29% of the mean size) in rev-vdW-DF2, 0.49 (43%) in r²SCAN+rVV10, 0.33 (29%) in optB88-vdW and 0.29 (25%) in RPBE. In rev-vdW-DF2, all of them were too strong. RPBE's error is mostly that of NH₃ and two alkanes, which it binds too weakly or not at all. In rev-vdW-DF2, 7 differences between them of over 0.2 eV (0.61 on average) were 25% off, and 100% had the right sign. So rev-vdW-DF2 missed our pass mark (0.2 eV and 25%, with differences under 50% off and 85% right in sign). Trends between faces are barely tested. No measured case had a halogen, a precursor or a large ligand, or was on Mo or a compound.", "That check is of clean faces. Among spectators only two values were checked, water's binding among O on Ru and CO's barrier to burning among O on Rh (with 0.44 of a layer, against the measured 0.5), and the mean absolute error was 0.18 eV (20% of the mean size) in rev-vdW-DF2, 0.33 (37%) in r²SCAN+rVV10, 0.18 (21%) in optB88-vdW and 0.27 (30%) in RPBE. These are too few for a pass.", "A lower arrangement may exist. A fragment that is no step's reactant has seldom had such a start.", "Of 161 random states and tops on covered faces, a search twice as long from another seed found one lower by over 0.1 eV for 29 (18%), by 1.12 eV at most, and only a higher one for 25. It found one for 1 of the 2 that had none.", "In 14 random cases with no spin in the narrower cells, VASP's r²SCAN+rVV10 gave the saddles' heights over their two ends within 0.008 eV of this program's on average (1.0% of their mean size), and 0.04 eV at worst."], "search": "The learned potential PET-MAD relaxed 124 starts, and then 64 changes to the lowest. Some were set aside, as two spectators came within bonding distance (56 starts); one of the slab's atoms left its site (7 starts); a spectator broke up (2 starts). Another learned potential relaxed the lowest again. DFT relaxed 5 of the proposed structures.", "reaction": "I(g) → I*", "its_energy_eV": {"covered": {"rev-vdW-DF2": -1.92, "r²SCAN+rVV10": -1.97, "optB88-vdW": -1.96, "RPBE": -1.25, "range": "0.72 eV, 41% of their mean size (0.05 eV without RPBE)", "signs": "agree"}, "clean": {"rev-vdW-DF2": -2.46, "r²SCAN+rVV10": -2.45, "optB88-vdW": -2.44, "RPBE": -1.97}}, "rise_from_the_clean_face_eV": {"rev-vdW-DF2": 0.54, "r²SCAN+rVV10": 0.49, "optB88-vdW": 0.48, "RPBE": 0.72, "range": "0.24 eV, 43% of their mean size (0.06 eV without RPBE)", "signs": "agree"}, "in_rev-vdW-DF2": {"bonded": "I to 1 Si", "bonded_on_the_clean_face": "I to 1 Si and 1 Ti", "bonds_to_the_slab_Å": {"I1–Si(s)": [2.77]}, "bader_charge_e": -0.47, "work_function_eV": {"the_layer_alone": 3.66, "with_it": 4.21}, "wavenumbers_cm-1": "58 69 79", "to_the_nearest_spectators_Å": ["I1–H(l) 2.77", "I1–H(l) 2.86", "I1–H(l) 2.90"], "structure_Å": "I1 0.00 0.00 2.37; Si(s) -0.24 0.67 -0.31; H(l) 2.27 1.17 1.32; H(l) -2.32 -1.57 1.79; H(l) 1.88 -1.53 0.79"}, "notes_on_the_results": {"doubts": ["I*, with the layer, moves an atom of the slab by about 1.91 Å, so it doesn't simply lie on the face as that was cut."]}, "run_times": ["a search for a fragment's layers with the learned potential PET-MAD (168 atoms): 6,295 s on 16 vCPUs (AMD EPYC).", "anneals by molecular dynamics, and relaxations with a learned potential, and not DFT (128 atoms): 128 s on one shared H100.", "relaxations with a learned potential, and not DFT, 2 runs (128 to 129 atoms): 1 to 2 s each on one shared H100.", "rev-vdW-DF2 relaxation of a slab in our DFT code, 10 runs (128 to 129 atoms): 101 to 532 s each on 16 vCPUs (AMD EPYC, Intel Xeon).", "rev-vdW-DF2 single point on a slab in our DFT code, with a search for lower electronic states, 5 runs (128 to 129 atoms): 44 to 558 s each on 16 vCPUs (AMD EPYC, Intel Xeon).", "a search for a fragment's poses with the learned potential PET-MAD (73 atoms): 82 s on 16 vCPUs (AMD EPYC).", "a search for a fragment's poses among spectators with the learned potential PET-MAD (129 atoms): 1,596 s on 16 vCPUs (AMD EPYC).", "r²SCAN+rVV10 single point on a slab in our DFT code, with a search for lower electronic states, 2 runs (128 to 129 atoms): 187 to 189 s each on 16 vCPUs (AMD EPYC, Intel Xeon).", "optB88-vdW single point on a slab in our DFT code, with a search for lower electronic states, 2 runs (128 to 129 atoms): 69 to 80 s each on 16 vCPUs (AMD EPYC, Intel Xeon).", "RPBE single point on a slab in our DFT code, with a search for lower electronic states, 2 runs (128 to 129 atoms): 46 to 48 s each on 16 vCPUs (Intel Xeon).", "rev-vdW-DF2 force constants of an adsorbate by finite differences in our DFT code (129 atoms): 90 s on 16 vCPUs (Intel Xeon)."]}